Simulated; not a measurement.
{"material": "amorphous Mg₀.₈Ti₀.₂O₁.₀₃N₀.₁₁ on InP", "family": "amorphous insulators on silicon, germanium and other cubic channels", "design": {"channel": "InP", "host": "Mg", "guest": "Ti", "share": 0.2, "nitrogen": 0.1}, "what": "one cell of amorphous Mg₀.₈Ti₀.₂O₁.₀₃N₀.₁₁", "formula": "Mg44Ti11N6O57", "method": "Quenched from the melt with the learned potential PET-MAD, which also gave the vibrations, and relaxed with its cell in r²SCAN (our DFT code). The gap with vibrations is from one snapshot, so its difference from the gap at rest is noisy. A gap is at Γ. It passes over one filled level for every 20 anions, and up to as many empty ones that are spread over fewer than ten atoms. The optical permittivity is from r²SCAN in VASP.", "check_against_measurements": {"summary": "This method failed its check, against internal photoemission from one group on 12 channels and photoemission from seven groups on silicon. Between channels, a change in the insulator's conduction edge over the channel's valence edge was 0.68 eV off (root mean square), where 0.5 was allowed and predicting no change gives 0.70. A change of insulator was 0.69 eV off for electrons, against 0.64, and 0.87 for holes, against 0.92. Without silica, both were about twice as far off as predicting no change. Against internal photoemission, the conduction edges of insulators other than silica lay 0.5 eV too low on silicon, on average, and 0.5 eV too high on germanium. Barriers for holes were 0.7 eV too high on average, and Al₂O₃'s and HfO₂'s on silicon 0.9 to 2.3 eV too high. Nine of the alloy channels weren't compared, SiGe among them. The channel's gap, which the barrier for electrons subtracts, is unchecked, as are the density, the permittivity and the bonds.", "properties": {}}, "caveats": ["By our own rule, a cell is partly crystallised if its cations' strongest Bragg peak is over half a perfect crystal's. Glassy ones have 0.15 to 0.4 of it, and some lie between.", "The hybrid's gaps of these glasses can miss those of real films by about 2 eV either way. Silica's is 9.9 eV against a measured 8.9 (Afanas'ev and Stesmans, 2000)."], "quench_ps": 14.7, "partly_crystallised": false, "density_g_cm3": 3.054, "optical_permittivity_zz": 3.454, "gap_ev": {"r2scan": 2.977, "hse06": 4.095, "dielectric_dependent_pbe0": 5.217, "dielectric_dependent_pbe0_with_vibrations": 5.2}, "cations": {"Mg": {"anions_around": 4.659, "median_bond_angstrom": 2.036}, "Ti": {"anions_around": 5.0, "median_bond_angstrom": 1.901}}, "largest_force_left_ev_angstrom": 0.03, "structure_from_learned_potential": {"lattice_angstrom": [[11.231, 0.0, 0.0], [0.0, 11.231, 0.0], [0.0, 0.0, 11.231]], "sites_fractional": [["O", 0.664, 0.4868, 0.2621], ["O", 0.0274, 0.9211, 0.4924], ["O", 0.2618, 0.299, 0.1852], ["O", 0.3363, 0.8819, 0.3652], ["O", 0.6004, 0.8171, 0.4324], ["O", 0.4992, 0.3392, 0.1169], ["Ti", 0.921, 0.2074, 0.911], ["Mg", 0.1166, 0.1904, 0.6479], ["Ti", 0.6563, 0.7658, 0.0678], ["Ti", 0.6799, 0.7267, 0.5314], ["O", 0.6116, 0.475, 0.952], ["N", 0.6533, 0.9234, 0.1084], ["O", 0.4045, 0.4663, 0.2895], ["O", 0.235, 0.0077, 0.6074], ["Mg", 0.1956, 0.9553, 0.4413], ["O", 0.311, 0.8477, 0.1026], ["Mg", 0.2577, 0.5874, 0.4293], ["Mg", 0.0283, 0.9213, 0.2569], ["Ti", 0.2834, 0.4742, 0.1763], ["Mg", 0.9574, 0.417, 0.1514], ["O", 0.0753, 0.7593, 0.9703], ["Mg", 0.5365, 0.5096, 0.142], ["Mg", 0.9193, 0.7011, 0.0683], ["Mg", 0.2611, 0.434, 0.7591], ["Mg", 0.3117, 0.2006, 0.8465], ["Ti", 0.6034, 0.0588, 0.1951], ["Mg", 0.1055, 0.6116, 0.6252], ["O", 0.029, 0.7609, 0.2027], ["O", 0.918, 0.5316, 0.0187], ["Mg", 0.7448, 0.8743, 0.3051], ["Mg", 0.4423, 0.2841, 0.3101], ["Mg", 0.085, 0.4784, 0.9592], ["Ti", 0.7806, 0.5971, 0.3178], ["O", 0.7835, 0.2937, 0.9175], ["Mg", 0.9284, 0.0622, 0.4385], ["Ti", 0.5946, 0.5314, 0.784], ["Mg", 0.5649, 0.3191, 0.5764], ["O", 0.5266, 0.6957, 0.1548], ["N", 0.268, 0.2651, 0.6828], ["O", 0.4497, 0.4268, 0.5255], ["Mg", 0.4166, 0.5728, 0.6139], ["O", 0.1423, 0.5706, 0.817], ["Mg", 0.072, 0.9201, 0.6658], ["N", 0.9166, 0.5151, 0.3141], ["O", 0.6054, 0.2708, 0.4036], ["Mg", 0.5788, 0.8251, 0.7686], ["Ti", 0.8425, 0.7421, 0.7662], ["O", 0.2532, 0.3611, 0.9269], ["O", 0.1557, 0.0381, 0.2878], ["Mg", 0.1776, 0.7341, 0.1211], ["Mg", 0.6404, 0.1149, 0.482], ["Mg", 0.1699, 0.2571, 0.0438], ["Mg", 0.4395, 0.8243, 0.4875], ["O", 0.4184, 0.6574, 0.4469], ["O", 0.6434, 0.0201, 0.3407], ["O", 0.0273, 0.1982, 0.4963], ["O", 0.9297, 0.897, 0.7614], ["Mg", 0.5337, 0.5141, 0.4031], ["O", 0.9735, 0.1854, 0.7534], ["O", 0.1587, 0.933, 0.8345], ["Mg", 0.2838, 0.9562, 0.9616], ["Mg", 0.4275, 0.4143, 0.9445], ["O", 0.4843, 0.2305, 0.9086], ["O", 0.5717, 0.7425, 0.9236], ["O", 0.5326, 0.15, 0.6185], ["Ti", 0.1725, 0.7321, 0.8389], ["Mg", 0.5398, 0.1104, 0.7896], ["Mg", 0.3961, 0.2072, 0.0755], ["Ti", 0.9772, 0.3659, 0.4032], ["O", 0.3257, 0.2121, 0.4251], ["O", 0.6637, 0.9952, 0.8166], ["O", 0.7975, 0.0932, 0.5582], ["O", 0.6971, 0.1876, 0.1469], ["Mg", 0.3609, 0.1452, 0.5818], ["O", 0.4306, 0.5006, 0.7872], ["Mg", 0.7872, 0.9828, 0.6919], ["O", 0.8796, 0.9936, 0.2839], ["Mg", 0.7223, 0.3158, 0.2835], ["O", 0.8157, 0.7926, 0.9487], ["O", 0.1008, 0.6589, 0.4547], ["Mg", 0.9666, 0.7564, 0.4919], ["O", 0.3245, 0.7779, 0.8672], ["O", 0.2491, 0.6346, 0.2537], ["O", 0.1422, 0.3941, 0.3917], ["Mg", 0.0026, 0.9254, 0.9188], ["O", 0.367, 0.5479, 0.0534], ["Mg", 0.8698, 0.128, 0.1706], ["O", 0.7724, 0.7073, 0.1826], ["O", 0.0149, 0.3103, 0.0011], ["Mg", 0.8845, 0.233, 0.6107], ["O", 0.5687, 0.6521, 0.6656], ["Mg", 0.7994, 0.5111, 0.6249], ["O", 0.1206, 0.5001, 0.1335], ["O", 0.7698, 0.5861, 0.7933], ["N", 0.735, 0.8101, 0.6673], ["N", 0.9107, 0.0651, 0.9958], ["O", 0.9352, 0.663, 0.6475], ["O", 0.4444, 0.0974, 0.1988], ["O", 0.381, 0.0234, 0.8159], ["Mg", 0.7895, 0.4727, 0.9263], ["Mg", 0.4184, 0.7169, 0.0071], ["Mg", 0.0681, 0.6111, 0.291], ["Mg", 0.2844, 0.361, 0.5223], ["O", 0.4419, 0.8597, 0.6541], ["Mg", 0.1789, 0.2171, 0.3307], ["O", 0.175, 0.774, 0.6782], ["N", 0.9128, 0.277, 0.2748], ["Mg", 0.6277, 0.2873, 0.004], ["O", 0.2481, 0.5206, 0.5985], ["O", 0.814, 0.748, 0.4157], ["Ti", 0.3095, 0.911, 0.7252], ["Mg", 0.3134, 0.983, 0.2247], ["Mg", 0.3957, 0.734, 0.2759], ["O", 0.2614, 0.1193, 0.0053], ["O", 0.6983, 0.5663, 0.4788], ["Mg", 0.7569, 0.9676, 0.9609], ["O", 0.6568, 0.4132, 0.6935], ["O", 0.8923, 0.3909, 0.5479]]}, "structure_after_r2scan": {"lattice_angstrom": [[11.415, -0.03, 0.169], [-0.03, 11.103, 0.146], [0.169, 0.146, 11.125]], "sites_fractional": [["O", 0.6621, 0.4889, 0.261], ["O", 0.0314, 0.9207, 0.4834], ["O", 0.2584, 0.2993, 0.1847], ["O", 0.3368, 0.8887, 0.3583], ["O", 0.6057, 0.8103, 0.4262], ["O", 0.4999, 0.3339, 0.1205], ["Ti", 0.9222, 0.2114, 0.9132], ["Mg", 0.1246, 0.1885, 0.6481], ["Ti", 0.6518, 0.7666, 0.0688], ["Ti", 0.6818, 0.7244, 0.5314], ["O", 0.6081, 0.4752, 0.9538], ["N", 0.6501, 0.9254, 0.1092], ["O", 0.4033, 0.464, 0.2896], ["O", 0.2335, 0.0113, 0.6044], ["Mg", 0.2008, 0.9636, 0.4376], ["O", 0.3089, 0.8382, 0.1027], ["Mg", 0.2548, 0.6034, 0.4346], ["Mg", 0.0298, 0.9135, 0.2749], ["Ti", 0.2789, 0.4733, 0.1837], ["Mg", 0.9579, 0.4155, 0.1527], ["O", 0.0719, 0.757, 0.9698], ["Mg", 0.5328, 0.5061, 0.143], ["Mg", 0.9174, 0.7013, 0.0728], ["Mg", 0.2638, 0.4319, 0.7621], ["Mg", 0.3152, 0.197, 0.8481], ["Ti", 0.6029, 0.0598, 0.1995], ["Mg", 0.1041, 0.6072, 0.6307], ["O", 0.0273, 0.7572, 0.2068], ["O", 0.9149, 0.5307, 0.0192], ["Mg", 0.748, 0.8719, 0.3039], ["Mg", 0.4484, 0.2814, 0.3074], ["Mg", 0.0811, 0.4786, 0.9609], ["Ti", 0.7793, 0.5958, 0.3189], ["O", 0.7862, 0.2982, 0.9191], ["Mg", 0.9322, 0.0728, 0.4294], ["Ti", 0.593, 0.5291, 0.7834], ["Mg", 0.5691, 0.322, 0.5738], ["O", 0.5229, 0.6936, 0.1544], ["N", 0.2721, 0.2655, 0.6843], ["O", 0.4549, 0.4309, 0.5288], ["Mg", 0.4176, 0.5774, 0.6139], ["O", 0.1429, 0.5675, 0.817], ["Mg", 0.074, 0.9192, 0.6599], ["N", 0.9117, 0.5118, 0.3117], ["O", 0.6058, 0.2692, 0.4019], ["Mg", 0.5785, 0.8272, 0.7627], ["Ti", 0.8403, 0.7434, 0.7681], ["O", 0.2585, 0.3516, 0.93], ["O", 0.1534, 0.0432, 0.2856], ["Mg", 0.1713, 0.7232, 0.1193], ["Mg", 0.646, 0.1153, 0.4837], ["Mg", 0.1697, 0.2471, 0.0485], ["Mg", 0.4455, 0.8315, 0.4754], ["O", 0.4162, 0.6631, 0.4428], ["O", 0.6464, 0.0184, 0.3445], ["O", 0.0358, 0.1994, 0.497], ["O", 0.9307, 0.8997, 0.757], ["Mg", 0.5286, 0.5221, 0.3984], ["O", 0.9802, 0.1879, 0.7562], ["O", 0.1577, 0.9322, 0.8321], ["Mg", 0.2818, 0.9476, 0.9581], ["Mg", 0.4255, 0.4124, 0.9475], ["O", 0.4848, 0.227, 0.9106], ["O", 0.5707, 0.7497, 0.9234], ["O", 0.5335, 0.1499, 0.6176], ["Ti", 0.171, 0.7315, 0.8379], ["Mg", 0.539, 0.109, 0.7897], ["Mg", 0.3957, 0.2056, 0.0774], ["Ti", 0.9752, 0.3657, 0.4028], ["O", 0.3252, 0.2168, 0.4253], ["O", 0.6645, 0.9975, 0.8137], ["O", 0.8024, 0.0982, 0.5555], ["O", 0.6994, 0.1882, 0.1476], ["Mg", 0.3652, 0.1474, 0.582], ["O", 0.4305, 0.5018, 0.789], ["Mg", 0.7898, 0.9839, 0.6896], ["O", 0.8816, 0.9896, 0.2839], ["Mg", 0.7237, 0.3171, 0.2826], ["O", 0.8143, 0.7918, 0.9472], ["O", 0.0948, 0.6561, 0.4597], ["Mg", 0.964, 0.7553, 0.4966], ["O", 0.3216, 0.7752, 0.8647], ["O", 0.2457, 0.6335, 0.2583], ["O", 0.135, 0.402, 0.3789], ["Mg", 0.0001, 0.9257, 0.9153], ["O", 0.3655, 0.5446, 0.056], ["Mg", 0.8684, 0.1252, 0.1703], ["O", 0.7687, 0.7113, 0.1839], ["O", 0.0179, 0.3069, 0.0075], ["Mg", 0.8934, 0.2306, 0.6143], ["O", 0.5681, 0.6554, 0.6645], ["Mg", 0.7986, 0.5079, 0.6269], ["O", 0.1199, 0.5096, 0.13], ["O", 0.7631, 0.5869, 0.792], ["N", 0.7379, 0.8114, 0.6639], ["N", 0.9066, 0.0651, 0.9931], ["O", 0.9378, 0.6625, 0.6562], ["O", 0.4464, 0.0973, 0.2045], ["O", 0.3785, 0.0225, 0.8124], ["Mg", 0.7857, 0.4778, 0.9308], ["Mg", 0.4179, 0.7135, 0.0035], ["Mg", 0.0668, 0.6033, 0.2977], ["Mg", 0.2936, 0.366, 0.5227], ["O", 0.4424, 0.8658, 0.6454], ["Mg", 0.1793, 0.2214, 0.3361], ["O", 0.1772, 0.7743, 0.6752], ["N", 0.9104, 0.27, 0.2821], ["Mg", 0.6269, 0.2856, 0.0027], ["O", 0.2504, 0.5232, 0.5983], ["O", 0.8181, 0.744, 0.4168], ["Ti", 0.3093, 0.9109, 0.7196], ["Mg", 0.3057, 0.9901, 0.2101], ["Mg", 0.3856, 0.7419, 0.2637], ["O", 0.2653, 0.1057, 0.0211], ["O", 0.6976, 0.5622, 0.4807], ["Mg", 0.7549, 0.9696, 0.9578], ["O", 0.6552, 0.4104, 0.6953], ["O", 0.8958, 0.391, 0.5523]]}, "run_times": ["r²SCAN and HSE06 on the channel's crystal in our DFT code (8 atoms): 28 s on 16 vCPUs (AMD EPYC).", "melt, quench and vibrations of the glass with PET-MAD, 6 runs (118 atoms): 1,181 to 2,520 s each on 4 vCPUs (AMD EPYC, Intel Xeon).", "r²SCAN relaxation of the glass in our DFT code, 6 runs (118 atoms): 210 to 645 s each on 16 vCPUs (AMD EPYC, Intel Xeon).", "levels of the glass in our DFT code, once with HSE06 and twice with dielectric-dependent PBE0, 6 runs (118 atoms): 359 to 879 s each on 16 vCPUs (AMD EPYC, Intel Xeon).", "melt and quench of the insulator on the channel with PET-MAD, 10 runs (271 atoms): 895 to 1,420 s each on 16 vCPUs (AMD EPYC, Intel Xeon).", "r²SCAN relaxation of the stack in our DFT code, 10 runs (271 atoms): 214 to 830 s each on 16 vCPUs (AMD EPYC, Intel Xeon)."]}